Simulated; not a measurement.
{"formula": "BaS", "space_group": "Fm-3m", "property": "point defect", "of": {"defect": "Ba vacancy"}, "method": {"name": "HSE06 supercell at one k-point, with the atoms held where r²SCAN+rVV10 left them after a search in PBEsol, and corrected for its size", "program": "VASP 6.6.1, with our DFT code for the band gap and the permittivities, and pydefect 0.10.1 for the correction", "known_error": "This sort of defect wasn't checked systematically, but donors' levels deeper than 0.1 eV were 0.3 eV from measured ones on average, and anion vacancies' 0.5 eV; it binds localised holes less deeply than our study in r²SCAN, by up to 2 eV in the widest gaps."}, "notes": ["Charges from +4 to −2 were calculated, in a supercell of 54 atoms whose images lie 13.6 Å apart. There, at one mean-value k-point, away from Γ, VASP relaxed 36 defect structures with PBEsol, and then, with r²SCAN+rVV10, the best at each charge that the defect held. A relaxation stops, often at its first step in the second functional, once it is predicted to gain under 4 meV more in the first or 8 meV in the second, and that gain is counted. One that runs out of steps may have up to 50 meV left. The size correction (after Kumagai and Oba) uses a static permittivity of 12.7.", "The remaining notes are on the crystal's structure and ground state.", "The gap in r²SCAN+rVV10 is typically 20 to 30% too narrow, by our tests."], "caution": "Some of these results are doubtful; see the notes after them.", "structure": {"cell": {"a": 6.392}, "sites": [["Ba", "4a", 0, 0, 0], ["S", "4b", 0.5, 0.5, 0.5]], "relaxed_in": "r²SCAN+rVV10", "starting_structure": "a measured one from the Crystallography Open Database"}, "values": {"host_band_gap_eV": 3.12, "stable_charges": null, "transition_levels": [{"charges": "+4/+2", "above_valence_band_eV": null, "below_conduction_band_eV": null}, {"charges": "+2/-2", "above_valence_band_eV": null, "below_conduction_band_eV": null}]}, "ground_state": {"method": "r²SCAN+rVV10", "program": "our DFT code", "energy_above_hull_meV_per_atom": 0, "magnetic_order": "none"}, "notes_on_the_results": {"notes": ["VASP then ran HSE06 on seven of the defect's structures and on the perfect cell, with the atoms held. Those are the states that were stable in r²SCAN or might become so, and the hybrid hasn't tested any other charge. The valence-band top is the perfect cell's highest level, moved by r²SCAN's step from its k-point to the true top, and the gap of 3.1 eV is HSE06's by our DFT code.", "As the Fermi level rises through the gap, the defect's charge seems to go from +4 to +2, then −2. (+4/+2) isn't settled, and came out 0.21 eV above the valence-band top and 2.91 eV below the conduction-band bottom. It takes more than one electron at once (negative U), and there the charge +3 lies 0.22 eV higher. (+2/−2) isn't settled: at a charge of −1, the study in r²SCAN, with self-interaction taken out, traps its hole, and the hybrid binds it less than that study does, and by under 0.6 eV if at all, on a structure from that study. Whatever that state's energy, the charges 0 and −2 cross 0.88 eV above the valence-band top and 2.24 eV below the conduction-band bottom. The charge of +2 may not be stable at all, since the state at a charge of −1 may lie lower.", "Counting from the valence-band top, the study from r²SCAN+rVV10's energies, in the same gap, has (+4/+2) at 0.15 eV; (+2/−1) at 0.81 eV; (−1/−2) at 1.03 eV. That study's energy at a charge of −1 isn't plain r²SCAN's, whose self-interaction tends to spread a carrier. The trapped hole's energy is taken from its orbital, as calculated in the same structure without that carrier.", "At a charge of −2, its 6 nearest S (at first 3.20 Å away) move about 0.15 Å outwards. At a charge of +2, one S atom nearby moves 2.7 Å, into the empty site, and then has 2 S at 2.10 Å. At a charge of +4, one S atom nearby moves 3.7 Å, into the empty site, and then has 3 S at 2.09 Å.", "With self-interaction taken out, the study in r²SCAN traps a hole 1.03 eV from the valence-band top, at a charge of −1. Methods can differ by half an eV or more on such a carrier, even on one structure.", "At a charge of 0 or above, the vacancy's holes can bond the anions around it in many ways. So further starting structures brought those anions together, or moved one towards the empty site. The most promising new structures, if any, were also relaxed in r²SCAN+rVV10, and count where it finds them clearly lower. A still lower one isn't ruled out. That near the valence-band top, and at so high a charge, (+4/+2) may not lie in the gap at all, given the error of the correction for the cell's size.", "These further numbers aren't settled. A state at a charge of −1 isn't counted, since a carrier is bound less than in r²SCAN with its self-interaction taken out. If it is counted, then by HSE06's own states, at +4, +3, +2, +1, 0, −1 and −2, the metastable (−1/−2) lies 0.58 eV above the valence-band top, and (+2/−2) lies 0.96 eV above the valence-band top.", "At a charge of +4 it has in effect become S on Ba's site beside a vacancy of S. No barrier to that change was calculated, so a plain vacancy may persist, with other levels. Only the nearest neighbours are listed, so longer bonds may be left out.", "HSE06 often makes so wide a gap too narrow, by a few tenths of an eV or, in the widest, by over 2 eV, so levels may lie further from one edge or both than is given, and one just inside the true gap may be missed."]}, "run_times": {"this_property": ["Our DFT code, r²SCAN single point, 2 runs (2 atoms): 4 s (5×5×5 k-mesh) and 4 s (8×8×8 k-mesh) on 4 vCPUs (AMD EPYC).", "Our DFT code, r²SCAN single point with band energies, 3 runs (2 atoms, 5×5×5 k-mesh): from 3 s (bands at 6 k-points) to 5 s (bands at 47 k-points) on 4 vCPUs (AMD EPYC), summing to 12 s.", "Our DFT code, HSE06 single point with band energies (2 atoms, 5×5×5 k-mesh, bands at 2 k-points): 10 s on 16 vCPUs (Intel Xeon).", "Our DFT code, r²SCAN single point with band energies (2 atoms, 7×7×7 k-mesh, bands at 4 k-points): 4 s on 4 vCPUs (Intel Xeon).", "Our DFT code, r²SCAN DFPT Γ-point phonons, permittivity and Born charges with their ground state (2 atoms, 6×6×6 k-mesh, further k-points of its own for the field's response): 11 s on 4 vCPUs (Intel Xeon).", "pydefect, finite-size charge corrections, 48 runs: 1 to 3 s each on 4 vCPUs, summing to 96 s.", "Its runs, timed or not, include those on the perfect crystal, and the semilocal search for the defect's structures."]}}